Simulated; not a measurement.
{"formula": "EuS", "space_group": "Pm-3m", "property": "relaxed structure and formation energy", "method": {"name": "r²SCAN", "program": "dft", "known_error": "On compounds other than oxides and halides in our tests, it missed measured formation enthalpies by 0.06 eV per atom and volumes by 1.6% on average. Its competing phases and elements may have used any of our builds. Put on one zero, their energies agreed within 0.13 meV per atom in nine of ten, but about one magnetic run in fifty ended in another state."}, "notes": ["A learned potential took the relaxation's first steps, and DFT finished it. No distortion of lower symmetry was looked for, except any that an order of spins or orbitals brings, so the crystal may be unstable against one.", "The hull is built from a list of measured and predicted phases of these elements, in the same method. Most of those were relaxed by a learned potential and then loosely by DFT, which in a few left the potential's cell as it was.", "r²SCAN can make the volume of a compound of divalent Eu 5% too small.", "r²SCAN can choose the wrong magnetic order in a metal."], "caution": "Some of these results are doubtful; see the notes after them.", "structure": {"cell": {"a": 3.581}, "sites": [["Eu", "1a", 0, 0, 0], ["S", "1b", 0.5, 0.5, 0.5]], "relaxed_in": "r²SCAN", "before_relaxation": {"source": "a calculated one from the Open Quantum Materials Database", "space_group": "Pm-3m", "cell": {"a": 3.531}, "sites": [["Eu", "1a", 0, 0, 0], ["S", "1b", 0.5, 0.5, 0.5]]}}, "values": {"formation_energy_eV_per_atom": -2.122, "energy_above_hull_meV_per_atom": 334, "cohesive_energy_eV_per_atom": 4.69, "band_gap_eV": 0.0, "states_at_fermi_level_per_eV_per_atom": 0.26, "unenhanced_sommerfeld_coefficient_mJ_per_K2_per_mol_of_atoms": 0.61, "density_g_per_cm3": 6.65, "volume_Å3_per_atom": 22.96, "magnetic_order": "ferromagnetic", "kind_of_order_is_decided_in_this_method": true, "net_moment_μB_per_formula_unit": 7.0, "dimensions_of_bonding": 3, "is_polar": false, "nearest_neighbours_Å": {"Eu–S": 3.1}, "neighbours": {"Eu": "8 S at 3.10 Å and 6 Eu at 3.58 Å [EuS₈ cube]", "S": "8 Eu at 3.10 Å"}, "lowest_mixture_of_other_formulas": [{"formula": "Eu3S4", "space_group": "I-43d", "share_of_atoms": 0.875, "formation_energy_eV_per_atom": -2.19, "structure_is_from": "the Materials Project"}, {"formula": "Eu", "share_of_atoms": 0.125}], "energy_above_that_mixture_meV_per_atom": -206}, "measured": ["Measured on EuS (Fm-3m): band gap 1.65 eV.", "Measured on EuS (Fm-3m): cohesive energy 204.8 kcal/mol (298 K).", "Measured on EuS (Fm-3m): cohesive energy 4.44 eV per atom (298 K).", "Measured on EuS (Fm-3m): density 5.71 g/cm³ (pycnometry).", "Measured on EuS (cubic, Fm-3m): density 5.75 g/cm³.", "Measured on EuS (cubic, Fm-3m): density 5.7 g/cm³.", "Measured on EuS (Fm-3m): formation enthalpy -443.5 kJ/mol.", "Measured on EuS (Fm-3m): formation enthalpy -106.7 kcal/mol (298 K).", "Measured on EuS (Fm-3m): formation enthalpy -2.313 eV/atom (298 K).", "Measured on EuS (rock salt, Fm-3m): optical gap 1.65 eV (4f-5d transition).", "Measured on EuS (phase not stated): optical gap 1.64 eV (300 K, absorption edge, Eu 4f to 5d).", "Measured on EuS (NaCl type, Fm-3m): saturation moment per atom 3.44 μB (0 K).", "Measured on EuS (NaCl type, Fm-3m): saturation moment per atom 3.5 μB (low temperature).", "Measured on EuS (NaCl type, Fm-3m): saturation moment per atom 3.48 μB.", "Measured on EuS (Fm-3m): volume 26.58 Å³/atom (diffraction)."], "notes_on_the_results": {"notes": ["The states at the Fermi level are averaged over about 0.1 eV. Its bands overlap so little that this average may be what gives it most of them, so they and the Sommerfeld coefficient are only rough.", "Through its 8 S, Eu shares faces with 6 Eu, edges with 12 Eu, and corners with 8 Eu.", "The formation energy is relative to distorted bcc Eu (antiferromagnetic in r²SCAN) and orthorhombic S₈.", "The crystal lies 334 meV per atom above another structure of this formula, a measured one (COD 8104348) in space group Fm-3m. That structure has a formation energy of −2.456 eV per atom and 25.4 Å³ per atom, and is listed with 2 atoms in its primitive cell. On its own mesh of k-points, that structure's gap is zero in r²SCAN (a full calculation may find another magnetic order, and a gap that differs by about 1 eV).", "It has no gap, as the valence and conduction bands overlap, by at least 0.18 eV. r²SCAN puts europium's filled 4f states too high, which often closes a gap, and then makes its magnetic order unreliable. In that functional the crystal's electrons nearly fill whole bands, so the real one may well be a semiconductor."]}, "run_times": {"relaxation_and_ground_state": ["r²SCAN single point, 7 runs (spin-polarised): from 5 s (2 atoms, 256 k-points) to 23 s (8 atoms, 512 k-points, light settings) on 4 vCPUs (AMD EPYC), summing to 88 s.", "r²SCAN single point (8 atoms, 1,728 k-points, spin-polarised): 29 s on 16 vCPUs (AMD EPYC).", "r²SCAN relaxation, 2 runs (2 atoms, spin-polarised): 11 s (2,048 k-points, 5 steps) and 23 s (4,394 k-points, 4 steps) on 4 vCPUs (AMD EPYC).", "r²SCAN relaxation, 3 runs (spin-polarised): from 12 s (2 atoms, 6,912 k-points, 4 steps) to 35 s (8 atoms, 1,728 k-points, 4 steps) on 16 vCPUs (AMD EPYC), summing to 69 s.", "r²SCAN single point with band energies, 5 runs (2 atoms, 6,912 k-points, spin-polarised): from 11 s (bands at 24 k-points) to 16 s (bands at 508 k-points) on 4 vCPUs (AMD EPYC), summing to 64 s.", "Together these used 39 vCPU-minutes."]}}